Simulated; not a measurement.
{"formula": "RbAg3HfS4", "space_group": "P-43m", "property": "band gap", "method": {"name": "HSE06, without phonons or spin–orbit coupling, but for the values that name the coupling", "program": "dft", "known_error": "In our tests on nine compounds of Cu with an early transition metal, HSE06 was usually too wide, by 0.3 eV on average, and in two such oxides of Ag it was within 0.25."}, "notes": ["The change that spin–orbit coupling makes to the gap is from HSE06 made self-consistent with it."], "values": {"band_gap_eV": 2.39, "gap_type": "indirect", "valence_top_at": "R", "conduction_bottom_at": "Γ", "least_direct_gap_eV": 3.17, "least_direct_gap_at": "Γ", "band_gap_with_spin_orbit_eV": 2.34, "least_direct_gap_with_spin_orbit_eV": 3.1}, "structure": {"cell": {"a": 6.291}, "sites": [["Rb", "1a", 0, 0, 0], ["Ag", "3c", 0, 0.5, 0.5], ["Hf", "1b", 0.5, 0.5, 0.5], ["S", "4e", 0.2816, 0.2816, 0.2816]], "relaxed_in": "r²SCAN+rVV10", "starting_structure": "a calculated one from the Open Quantum Materials Database"}, "ground_state": {"method": "r²SCAN+rVV10", "program": "dft", "energy_above_hull_meV_per_atom": 85, "band_gap_eV": 1.61, "band_gap_with_spin_orbit_eV": 1.55, "magnetic_order": "none"}, "run_times": {"this_property": ["HSE06 single point with band energies, 2 runs (9 atoms, bands at 1 k-point): 9 s (3×3×3 k-mesh) and 18 s (54 k-points) on 16 vCPUs.", "HSE06+SOC single point with band energies (9 atoms, 3×3×3 k-mesh, bands at 1 k-point): 73 s on 16 vCPUs (Intel Xeon).", "Together these used 27 vCPU-minutes."]}}